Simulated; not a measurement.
{"formula": "Ir2AuZn8", "space_group": "Cmmm", "property": "plasma frequency and Fermi velocity", "method": {"name": "r²SCAN", "program": "The DFT code and BoltzTraP2 26.3.1", "known_error": "In our tests on 28 metals, its plasma frequencies missed the measured ones by 13% in the median and were mostly too high, most of all in the magnets Fe and FeSn, at 1.7 and 2.6 times the measured."}, "notes": ["BoltzTraP2 interpolated the bands from 545 irreducible k-points. The sums over the Fermi surface are at 300 K, without spin–orbit coupling. The plasma frequency is Drude's, unscreened. All electrons are taken to have one mean free path λ, which isn't calculated. Correlations that make electrons heavier are left out."], "structure": {"cell": {"a": 7.825, "b": 10.208, "c": 4.174}, "sites": [["Ir", "4i", 0, 0.1256, 0], ["Au", "2c", 0.5, 0, 0.5], ["Zn", "4h", 0.165, 0, 0.5], ["Zn", "4j", 0, 0.2501, 0.5], ["Zn", "8p", 0.1691, 0.3615, 0]], "relaxed_in": "r²SCAN", "starting_structure": "a calculated one from the Alexandria database"}, "values": {"plasma_frequency_eV": 4.83, "rms_fermi_velocity_1e5_m_per_s": 6.46, "resistivity_times_mean_free_path_1e-16_ohm_m2": 14.3, "lowest_plasma_frequency_eV": 4.26, "highest_plasma_frequency_eV": 5.78, "resistivity_times_mean_free_path_along_best_axis_1e-16_ohm_m2": 9.74, "resistivity_times_mean_free_path_along_worst_axis_1e-16_ohm_m2": 19.6}, "ground_state": {"method": "r²SCAN", "program": "dft", "energy_above_hull_meV_per_atom": 70, "magnetic_order": "none"}, "notes_on_the_results": {"notes": ["The plasma frequency is 5.78 eV along c, 4.30 along a and 4.26 along b, with a root mean square of 4.83. On their own k-mesh, these sums have 0.33 states per eV and atom at the Fermi level.", "The resistivity times λ is 9.74 × 10⁻¹⁶ Ω m² along c, 18.0 along a and 19.6 along b, with a harmonic mean of 14.3."]}, "run_times": {"this_property": ["r²SCAN single point with band energies, 5 runs (11 atoms, 250 k-points): from 17 s (bands at 217 k-points) to 50 s (bands at 320 k-points) on 16 vCPUs, summing to 2.5 min.", "BoltzTraP2, band interpolation and Boltzmann transport, 3 runs (11 atoms, 7 bands): from 7 s (88 irreducible k-points) to 9 s (545 irreducible k-points) on 4 vCPUs (AMD EPYC), summing to 23 s.", "Together these used 42 vCPU-minutes."]}}